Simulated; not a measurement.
{"material": "amorphous SiO₂/largely crystalline HfO₂ with an oxide layer of Hg, at 3.6×10¹⁴ cations/cm²", "family": "thinner and thicker dipole layers between amorphous silica and largely crystalline hafnia", "design": {"dopant": "Hg", "codopant": null, "share": 50, "cations": 4}, "added_cations_1e14_per_cm2": {"Hg": 3.63}, "method": "Learned potentials made this structure. NEP89 quenched the two films, and PET-MAD relaxed them, and then, with every mass set to 25 u, melted the middle of the stack at 5000 K, held it at 3200 K for 4.5 ps, cooled it to 1400 K in 9 ps and then to 100 K, and relaxed it. r²SCAN at 500 eV (PAW, Γ point, dipole correction) then relaxed it for up to 12 steps, towards 0.12 eV/Å. Atoms tagged 0 stayed where the potentials put them, and those tagged 2 moved as one body. The undoped stacks' and crystalline oxides' values were calculated beforehand in the DFT code, with the same PAW files. A threshold shift is the vacuum step of a blank, which is the same stack with a layer of HfO₂, less this stack's. The blank's layer has as many cations as this one. What HSE06 adds to the blank is taken from a blank with eight. No cell was tested for whether bonds still join the silica to the hafnia.", "check_against_measurements": "At this dose the method failed its check. With La, Al and Y, mean shifts from the blank were 0.165 V off, where predicting no shift gives 0.166, though the three came out in the measured order. From the stack with no layer, which wasn't the check's zero, they were 0.05 V off. The measured values were interpolated or scaled from other doses, and the other elements and quantities are unchecked at this one. No measured shift was compared for Hg.", "limits": "There is no silicon channel, gate metal or fixed charge, and the layer was put at the interface by hand. The potentials have no explicit long-range electrostatics. PET-MAD's energies favour large dipoles more than r²SCAN's do, so it probably exaggerates differences between layers. The slab's free faces can set its gap. The melt's height is fixed by an assumed volume for each oxide, which the added thickness mostly repeats.", "note": "This is one small glass. Its step scatters from glass to glass by 0.6 to 1.2 V, depending on the layer, so only the mean of many is a prediction. A state's shares are as the DFT code divides it among the atoms, and another division would give other shares.", "zero_of_the_shifts": "The blank only adds HfO₂ to HfO₂, which should shift nothing, yet its vacuum step lies 0.21 ± 0.05 V from that of the stack with no layer, for an unknown cause. So the zero of these shifts is unsure by about that much, and those from the blank were mostly more negative than the measured ones.", "threshold_shift_of_all_cells_V": {"mean": -0.625, "standard_error": 0.087, "cells": 96, "mean_from_the_stack_with_no_layer": -0.365}, "r2SCAN": {"vacuum_step_hafnia_less_silica_eV": -1.271, "slab_gap_eV": 3.31, "highest_filled_state_shares": {"O": 0.85, "Si": 0.0, "Hf": 0.03, "Hg": 0.12}, "lowest_empty_state_shares": {"O": 0.54, "Si": 0.0, "Hf": 0.05, "Hg": 0.4}, "threshold_shift_V": 0.312, "largest_force_left_eV_per_angstrom": 0.151, "dopants": {"Hg": {"effective_coordination_number": 2.19, "oxygen_bond_angstrom": 2.046, "share_of_its_oxygens_on_Si": 0.14, "share_of_its_oxygens_on_Hf": 0.71}}, "Si_O_Si_bridges": 47, "oxygens_on_one_Si": 2, "O_O_bonds": 0}, "structure_from_the_learned_potentials": {"cell_angstrom": [10.5, 10.5, 28.0], "elements": "O O O Si O O Si Si O O O O O O Si O O Si Si O O O Si O O Si Si Si Si O O O Si Si O O O O O O O O O Si O Si O O O O O O Si Si Si O Si O Si O Si O O Si O Si Si O O O O O O O Hf O O O Hf O O O Hf O O O O Hf Hf Hf O Hf Hf Hf O Hf Hf O Hf O Hf Hf O O O Hf Hf O O O O O Hf O O O Hf O O O Hf Hf O Hf O Hf Hf O O O O O O O O O Hf O O O O O O O O Hg Hg O O O Hg Hg", "tags": "00101011101100111000011000001111010101111000110011001100011111110000110021212221121112122211212111211121221221111212221222212111111222112222121211111111", "positions_angstrom": [[1.993, 1.491, 8.89], [4.124, 2.274, 7.493], [2.401, 9.028, 12.133], [9.264, 4.665, 5.968], [8.823, 9.134, 10.245], [5.684, 2.677, 5.461], [4.726, 9.84, 9.493], [3.662, 3.796, 11.266], [7.994, 1.067, 10.099], [8.797, 4.752, 7.523], [7.903, 7.796, 12.347], [0.915, 5.746, 9.748], [2.145, 7.383, 7.953], [10.11, 0.345, 8.645], [6.33, 5.137, 10.647], [10.299, 9.021, 12.377], [5.048, 4.598, 11.478], [0.971, 0.713, 7.882], [4.201, 2.12, 5.887], [4.209, 0.537, 5.525], [8.827, 8.846, 5.978], [3.716, 2.407, 12.125], [8.67, 10.383, 9.23], [0.707, 1.694, 6.599], [6.186, 9.282, 5.958], [2.077, 8.446, 6.72], [9.853, 7.606, 6.288], [4.667, 9.713, 6.346], [4.654, 1.107, 11.802], [4.906, 7.894, 12.278], [7.644, 4.914, 11.563], [6.547, 4.449, 9.196], [0.854, 7.152, 8.917], [8.878, 3.88, 11.316], [7.365, 2.613, 7.592], [10.273, 4.508, 11.79], [4.688, 10.034, 7.934], [4.013, 8.406, 9.881], [1.116, 6.755, 12.215], [0.898, 8.289, 10.078], [4.388, 10.409, 12.836], [10.065, 7.369, 7.914], [2.804, 2.816, 5.314], [7.881, 3.848, 8.51], [4.264, 0.669, 10.282], [7.721, 1.273, 11.68], [1.689, 9.894, 7.325], [1.978, 3.761, 7.591], [2.382, 4.612, 11.752], [6.114, 6.674, 10.265], [3.549, 8.567, 6.045], [7.71, 10.076, 7.981], [3.789, 8.897, 12.945], [1.032, 5.395, 11.344], [2.926, 2.761, 8.46], [8.186, 3.61, 5.295], [1.425, 3.113, 6.206], [6.12, 9.369, 10.276], [8.759, 9.071, 11.872], [6.165, 1.646, 11.906], [5.363, 7.976, 10.74], [8.126, 10.444, 12.486], [8.598, 2.54, 12.171], [1.053, 8.298, 11.691], [9.304, 6.249, 5.552], [7.235, 2.443, 5.97], [7.643, 9.903, 6.371], [7.726, 0.898, 5.679], [8.913, 3.545, 9.73], [3.55, 3.519, 9.701], [0.268, 4.088, 5.635], [0.856, 7.983, 5.736], [8.349, 4.888, 22.652], [9.709, 10.108, 17.132], [1.805, 3.135, 22.276], [9.462, 8.339, 19.065], [8.347, 1.389, 22.648], [0.333, 10.136, 20.891], [9.72, 8.386, 21.177], [4.29, 1.372, 19.057], [3.592, 8.31, 14.391], [0.331, 3.138, 20.889], [5.525, 8.544, 17.219], [6.755, 10.163, 16.92], [9.412, 4.874, 18.998], [3.056, 10.143, 20.693], [4.296, 8.388, 19.05], [1.806, 10.136, 22.278], [1.806, 6.635, 22.272], [7.056, 6.636, 22.28], [1.263, 3.457, 17.649], [2.965, 3.035, 18.561], [4.472, 8.388, 21.175], [3.027, 10.156, 18.634], [3.1, 8.388, 22.644], [8.152, 10.162, 18.511], [8.182, 6.593, 18.605], [6.964, 8.28, 18.606], [7.052, 3.136, 22.277], [3.833, 7.066, 16.876], [8.019, 3.18, 18.43], [0.102, 4.918, 16.881], [0.657, 1.387, 22.704], [9.318, 6.664, 16.909], [3.1, 4.886, 22.643], [9.719, 1.386, 21.177], [0.173, 1.586, 17.21], [5.908, 8.39, 22.705], [5.582, 3.135, 20.887], [4.192, 10.127, 17.018], [9.457, 1.439, 18.982], [0.993, 1.134, 15.501], [5.568, 1.424, 17.198], [3.058, 6.638, 20.689], [6.479, 7.293, 15.994], [5.584, 6.638, 20.89], [4.467, 1.386, 21.177], [0.659, 4.889, 22.702], [1.26, 5.246, 15.343], [8.307, 10.137, 20.694], [7.055, 10.136, 22.277], [9.718, 4.887, 21.177], [8.35, 8.386, 22.65], [2.668, 6.702, 15.244], [0.659, 8.384, 22.703], [2.921, 6.772, 18.641], [0.164, 8.258, 17.256], [6.749, 2.974, 16.826], [1.188, 6.268, 17.921], [1.741, 8.649, 18.471], [6.907, 5.054, 18.402], [8.306, 6.636, 20.694], [0.334, 6.636, 20.883], [5.907, 4.886, 22.702], [6.978, 1.378, 18.756], [1.768, 1.156, 18.396], [4.471, 4.886, 21.173], [5.906, 1.386, 22.703], [3.053, 3.132, 20.69], [3.098, 1.388, 22.653], [3.77, 4.924, 18.986], [8.304, 3.14, 20.693], [4.066, 2.877, 17.005], [5.586, 10.137, 20.884], [4.993, 1.412, 15.008], [5.584, 5.074, 16.66], [7.212, 7.57, 14.188], [9.383, 3.182, 16.861], [1.22, 8.014, 15.66], [4.305, 5.37, 14.789], [2.934, 1.082, 15.128], [4.686, 3.396, 14.53]]}, "structure_after_r2SCAN": {"cell_angstrom": [10.5, 10.5, 28.0], "elements": "O O O Si O O Si Si O O O O O O Si O O Si Si O O O Si O O Si Si Si Si O O O Si Si O O O O O O O O O Si O Si O O O O O O Si Si Si O Si O Si O Si O O Si O Si Si O O O O O O O Hf O O O Hf O O O Hf O O O O Hf Hf Hf O Hf Hf Hf O Hf Hf O Hf O Hf Hf O O O Hf Hf O O O O O Hf O O O Hf O O O Hf Hf O Hf O Hf Hf O O O O O O O O O Hf O O O O O O O O Hg Hg O O O Hg Hg", "tags": "00101011101100111000011000001111010101111000110011001100011111110000110021212221121112122211212111211121221221111212221222212111111222112222121211111111", "positions_angstrom": [[1.993, 1.491, 8.89], [4.124, 2.274, 7.493], [2.349, 9.071, 12.172], [9.264, 4.665, 5.968], [8.766, 9.147, 10.277], [5.684, 2.677, 5.461], [4.681, 9.864, 9.51], [3.686, 3.839, 11.267], [7.982, 1.087, 10.09], [8.797, 4.752, 7.523], [7.802, 7.964, 12.548], [0.901, 5.75, 9.734], [2.145, 7.383, 7.953], [10.11, 0.345, 8.645], [6.361, 5.199, 10.647], [10.266, 9.063, 12.37], [5.092, 4.611, 11.454], [0.971, 0.713, 7.882], [4.201, 2.12, 5.887], [4.209, 0.537, 5.525], [8.827, 8.846, 5.978], [3.691, 2.478, 12.145], [8.662, 10.392, 9.239], [0.707, 1.694, 6.599], [6.186, 9.282, 5.958], [2.077, 8.446, 6.72], [9.853, 7.606, 6.288], [4.667, 9.713, 6.346], [4.592, 1.167, 11.834], [4.836, 8.008, 12.357], [7.71, 5.002, 11.514], [6.572, 4.524, 9.182], [0.854, 7.152, 8.917], [8.897, 3.912, 11.298], [7.365, 2.613, 7.592], [10.324, 4.464, 11.77], [4.688, 10.034, 7.934], [3.979, 8.425, 9.908], [1.009, 6.785, 12.181], [0.895, 8.312, 10.063], [4.327, 10.53, 12.946], [10.065, 7.369, 7.914], [2.804, 2.816, 5.314], [7.881, 3.848, 8.51], [4.189, 0.67, 10.324], [7.683, 1.329, 11.664], [1.689, 9.894, 7.325], [1.978, 3.761, 7.591], [2.441, 4.729, 11.725], [6.101, 6.749, 10.359], [3.549, 8.567, 6.045], [7.71, 10.076, 7.981], [3.719, 9.018, 13.014], [1.04, 5.419, 11.332], [2.926, 2.761, 8.46], [8.186, 3.61, 5.295], [1.425, 3.113, 6.206], [6.068, 9.419, 10.322], [8.715, 9.134, 11.911], [6.123, 1.655, 11.874], [5.311, 8.037, 10.818], [8.133, 10.537, 12.499], [8.545, 2.599, 12.16], [1.018, 8.327, 11.682], [9.304, 6.249, 5.552], [7.235, 2.443, 5.97], [7.643, 9.903, 6.371], [7.726, 0.898, 5.679], [8.914, 3.535, 9.72], [3.544, 3.524, 9.703], [0.268, 4.088, 5.635], [0.856, 7.983, 5.736], [8.728, 5.805, 23.491], [10.127, 11.015, 18.007], [2.184, 4.052, 23.115], [9.839, 9.257, 19.908], [8.726, 2.306, 23.487], [0.712, 11.054, 21.73], [10.099, 9.303, 22.016], [4.696, 2.275, 19.896], [3.514, 8.494, 14.489], [0.71, 4.055, 21.728], [5.935, 9.478, 17.851], [7.188, 11.13, 17.748], [9.823, 5.772, 19.832], [3.435, 11.06, 21.532], [4.712, 9.323, 19.886], [2.184, 11.054, 23.117], [2.185, 7.552, 23.111], [7.435, 7.553, 23.119], [1.68, 4.361, 18.47], [3.384, 3.936, 19.368], [4.85, 9.305, 22.014], [3.457, 11.05, 19.465], [3.479, 9.305, 23.483], [8.549, 11.065, 19.332], [8.622, 7.504, 19.453], [7.369, 9.094, 19.218], [7.431, 4.053, 23.116], [4.235, 8.078, 17.654], [8.431, 4.051, 19.254], [0.483, 5.806, 17.736], [1.036, 2.304, 23.543], [9.754, 7.581, 17.759], [3.479, 5.803, 23.482], [10.098, 2.304, 22.016], [0.6, 2.478, 18.047], [6.287, 9.307, 23.544], [5.96, 4.052, 21.726], [4.593, 11.054, 17.807], [9.837, 2.354, 19.806], [1.388, 1.951, 16.361], [5.982, 2.312, 18.073], [3.437, 7.555, 21.528], [6.633, 8.59, 16.284], [5.963, 7.555, 21.729], [4.846, 2.303, 22.016], [1.038, 5.806, 23.541], [1.547, 6.138, 16.125], [8.686, 11.054, 21.532], [7.434, 11.054, 23.116], [10.096, 5.804, 22.016], [8.729, 9.304, 23.489], [2.952, 7.541, 16.099], [1.038, 9.301, 23.542], [3.384, 7.705, 19.449], [0.595, 9.175, 18.102], [7.163, 3.826, 17.666], [1.677, 7.172, 18.658], [2.148, 9.549, 19.344], [7.335, 5.978, 19.127], [8.685, 7.554, 21.533], [0.713, 7.553, 21.722], [6.286, 5.803, 23.54], [7.356, 2.279, 19.641], [2.185, 2.054, 19.229], [4.85, 5.803, 22.012], [6.284, 2.303, 23.542], [3.432, 4.049, 21.528], [3.477, 2.305, 23.491], [4.197, 5.833, 19.792], [8.682, 4.057, 21.532], [4.445, 3.694, 17.79], [5.965, 11.055, 21.723], [5.28, 2.233, 15.543], [6.002, 6.03, 17.525], [7.199, 8.302, 14.428], [9.792, 4.072, 17.698], [1.716, 9.021, 16.539], [4.758, 6.192, 15.826], [3.278, 1.924, 15.799], [5.0, 4.239, 15.342]]}, "run_times": ["melt and quench of 2 cells with the learned potential PET-MAD, 64 runs (152 atoms): 1,968 to 5,319 s each on 4 vCPUs (AMD EPYC, Intel Xeon).", "r²SCAN relaxation, 122 runs (152 atoms): 125 to 1,780 s each on 16 vCPUs (AMD EPYC, Intel Xeon).", "HSE06 single point, 4 runs (152 atoms): 335 to 426 s each on 16 vCPUs (AMD EPYC)."]}